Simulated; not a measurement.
{"formula": "LiTlSnSe2", "space_group": "C2/m", "property": "band gap", "method": {"name": "HSE06, without phonons or spin–orbit coupling, but for the values that name the coupling", "program": "dft", "known_error": "In our tests on 27 semiconductors to which it gave under 1 eV, HSE06 missed the measured gap by 0.2 eV on average."}, "notes": ["HSE06's band edges were sought on its k-mesh, at points where the ground state's bands lie at or near their edges, and where its own levels pointed to a narrower gap. So a place that symmetry doesn't fix is usually taken from those bands, and is only rough.", "The change that spin–orbit coupling makes to the gap is from HSE06 made self-consistent with it.", "In our tests on 16 gaps under 4 eV, HSE06 with the coupling was 0.2 eV narrower than measured on average, and it can be 1 eV narrower in an ionic crystal.", "Coordinates of k are in the reciprocal axes of the conventional cell."], "structure": {"cell": {"a": 16.46, "b": 4.142, "c": 10.002, "beta": 127.75}, "sites": [["Li", "4i", 0.0687, 0, 0.1825], ["Tl", "4i", 0.1972, 0, 0.6523], ["Sn", "4i", 0.4158, 0, 0.2146], ["Se", "4i", 0.1337, 0, 0.0025], ["Se", "4i", 0.3826, 0, 0.6411]], "relaxed_in": "r²SCAN+rVV10", "starting_structure": "a calculated one from the Alexandria database"}, "values": {"band_gap_eV": 0.9, "gap_type": "indirect", "valence_top_at": "near k = (0.12, 0, 0.25)", "conduction_bottom_at": "near k = (0.69, 0, −0.46)", "least_direct_gap_eV": 1.43, "least_direct_gap_at": "near k = (0.26, 0, −0.33)", "band_gap_with_spin_orbit_eV": 0.84, "least_direct_gap_with_spin_orbit_eV": 1.37}, "ground_state": {"method": "r²SCAN+rVV10", "program": "dft", "energy_above_hull_meV_per_atom": 29, "band_gap_eV": 0.69, "band_gap_with_spin_orbit_eV": 0.64, "magnetic_order": "none"}, "run_times": {"this_property": ["HSE06 single point with band energies, 2 runs (10 atoms): 27 s (24 k-points, bands at 3 k-points) and 36 s (81 k-points, bands at 8 k-points) on 16 vCPUs (Intel Xeon).", "HSE06+SOC single point with band energies (10 atoms, 24 k-points, bands at 3 k-points): 1.9 min on 16 vCPUs (Intel Xeon).", "Together these used 47 vCPU-minutes."]}}